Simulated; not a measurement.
{"formula": "Zn4BeS5", "space_group": "I-4m2", "property": "relaxed structure and formation energy", "method": {"name": "r²SCAN", "program": "dft", "known_error": "On compounds other than oxides and halides in our tests, it missed measured formation enthalpies by 0.06 eV per atom and volumes by 1.6% on average. Its competing phases and elements may have used one too. Put on one zero, their energies agreed within 0.13 meV per atom in nine of ten, but about one magnetic run in fifty ended in another state."}, "notes": ["A learned potential took the relaxation's first steps, and DFT finished it. No distortion of lower symmetry was looked for, except any that an order of spins or orbitals brings, so the crystal may be unstable against one.", "The hull is built from a list of measured and predicted phases of these elements, in the same method. Most of those were relaxed by a learned potential and then loosely by DFT, which in a few left the potential's cell as it was.", "A label such as Zn1 counts that element's sites, in the structure's order.", "The formation energy is relative to hcp Zn, hcp Be and orthorhombic S₈.", "Our list of phases has no other structure of this formula, so none was compared.", "The gap in r²SCAN is typically 20 to 30% too narrow, by our tests."], "values": {"formation_energy_eV_per_atom": -1.008, "energy_above_hull_meV_per_atom": 22, "cohesive_energy_eV_per_atom": 3.45, "band_gap_eV": 3.1, "gap_is_direct": true, "least_direct_gap_eV": 3.1, "density_g_per_cm3": 3.87, "volume_Å3_per_atom": 18.48, "magnetic_order": "none", "dimensions_of_bonding": 3, "is_polar": false, "nearest_neighbours_Å": {"Be–S": 2.17, "Zn–S": 2.32}, "neighbours": {"Zn1": "4 S at 2.32 Å [ZnS₄ tetrahedron]", "Zn2": "4 S (2 at 2.32 and 2 at 2.33 Å) [ZnS₄ tetrahedron]", "Be": "4 S at 2.17 Å [BeS₄ tetrahedron, angles 105 to 118°]", "S1": "4 Zn at 2.32 Å", "S2": "2 Be at 2.17 Å and 2 Zn at 2.33 Å", "S3": "4 Zn at 2.32 Å"}, "shortest_distances_of_other_pairs_Å": {"Zn–Be": 3.64, "Zn–Zn": 3.73, "Be–Be": 3.73}, "lowest_mixture_of_other_formulas": [{"formula": "ZnS", "space_group": "F-43m", "share_of_atoms": 0.8, "formation_energy_eV_per_atom": -0.982, "structure_is_from": "the Materials Project"}, {"formula": "BeS", "space_group": "F-43m", "share_of_atoms": 0.2, "formation_energy_eV_per_atom": -1.222, "structure_is_from": "the Materials Project"}], "energy_above_that_mixture_meV_per_atom": 22}, "structure": {"cell": {"a": 3.726, "c": 26.625}, "sites": [["Zn", "4e", 0, 0, 0.1981], ["Zn", "4e", 0, 0, 0.4057], ["Be", "2a", 0, 0, 0], ["S", "2c", 0, 0.5, 0.25], ["S", "4f", 0, 0.5, 0.042], ["S", "4f", 0, 0.5, 0.6462]], "relaxed_in": "r²SCAN", "before_relaxation": {"source": "a calculated one, made by putting other elements into a structure from the Materials Project or the Crystallography Open Database and relaxing it with the learned potential PET-OMat", "space_group": "I-4m2", "cell": {"a": 3.757, "c": 26.892}, "sites": [["Zn", "4e", 0, 0, 0.198], ["Zn", "4e", 0, 0, 0.406], ["Be", "2a", 0, 0, 0], ["S", "2c", 0, 0.5, 0.25], ["S", "4f", 0, 0.5, 0.0414], ["S", "4f", 0, 0.5, 0.6459]]}}, "notes_on_the_results": {"notes": ["Through its 4 S, Zn1 shares corners with 12 Zn (Zn–S–Zn 107 to 111°). Through its 4 S, Zn2 shares corners with 8 Zn (Zn–S–Zn 107 to 111°) and 4 Be. Through its 4 S, Be shares corners with 8 Zn and 4 Be (Be–S–Be 118°).", "No moments survive from a start with parallel spins.", "The band gap is direct, at Γ."]}, "run_times": {"relaxation_and_ground_state": ["The learned potential PET-MAD, first guess at the structure, which DFT may not use (10 atoms): 11 s on 4 vCPUs (Intel Xeon).", "r²SCAN single point, 2 runs (10 atoms): 7 s (49 k-points, spin-polarised) and 9 s (200 k-points) on 4 vCPUs.", "r²SCAN relaxation (10 atoms, 49 k-points, 4 steps): 6 s on 4 vCPUs (Intel Xeon 6975P-C).", "r²SCAN single point with band energies, 2 runs (10 atoms, 49 k-points): 6 s (bands at 3 k-points) and 7 s (bands at 48 k-points) on 4 vCPUs.", "Together these used 3.1 vCPU-minutes."]}}